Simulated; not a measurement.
{"series": "on hydroxylated monoclinic ZrO₂(-111), with 4.5 bridging OH per nm²: a precursor of Zr binds at O–H and loses OMe as MeOH", "what_changes": "the rest of the precursor", "about": "These values are gathered from the members' own records, and the series may have further members that aren't given here. A pair of members is compared in the methods that have both. The methods disagree on it if two put it in opposite orders, each by more than any stated margin, and it's otherwise too close to tell if one is within that margin. Signs are counted likewise. A percentage is null where the mean size is within the margin. Agreement between methods doesn't show that they're right.", "quantities": [{"quantity": "the largest rise on the whole way from the reactants to the products, any desorption included, in eV", "methods_and_checks": ["Plane-wave PAW DFT on slabs in VASP 6.6.1, with no zero-point terms. A learned potential proposed the structures, r²SCAN+rVV10 converged them, and any other method is a single point on those. This sort of step missed our check against measurements. Against 4 measured apparent activation energies, of silanes with silica's OH and of water with Al–CH₃, with zero-point terms added, r²SCAN+rVV10 was off by 0.27 eV on average (31% of their mean size), and too low in 2. On the same structures the error was 0.26 eV (30%) in HSE06-D3(BJ), 0.28 eV (33%) in rev-vdW-DF2, 0.48 eV (56%) in RPBE. Of 5 differences over 0.3 eV between those cases, r²SCAN+rVV10 had the right sign in 3, and was off by 0.45 eV (55%) on average. One reference was measured in supercritical CO₂, and one is our slope through two measured rates. No barrier of a metal precursor, or on a nitride, was checked. As a rough test of energies, one molecule's ligand exchanges in r²SCAN+rVV10 released this share of a whole cycle's measured heat, which includes the film's condensation: 72% for Al₂O₃. These checks, and any counts of repeated searches, are from calculations in our DFT code, another code. On our DFT code's structures for 81 cases, VASP's barriers and energies differed from that code's by a mean 0.016 eV in r²SCAN+rVV10 (1.4% of their mean size), by 0.009 eV or less in HSE06-D3(BJ) and RPBE (under 1%), and by 0.031 eV in rev-vdW-DF2 (3%). In the 38 quickest of 64 cases that were repeated whole, r²SCAN+rVV10's values differed by a median 0.013 eV (1%). But three of those searches ended with another path or site, and had values up to fourfold, or 1.5 eV, apart. RPBE has no dispersion term, so can put a state that dispersion binds, as it does a large adsorbed molecule, far too high. The methods' agreement is therefore also counted without it."], "members": [{"member": "Zr(MeCp)₂Me(OMe)", "note": "Its own record lists a doubt.", "r²SCAN+rVV10": 0.88, "HSE06-D3(BJ)": 0.7, "rev-vdW-DF2": 0.71, "RPBE": 1.48}, {"member": "Zr(OMe)₄ monomer", "r²SCAN+rVV10": 1.28, "HSE06-D3(BJ)": 1.14, "rev-vdW-DF2": 1.11, "RPBE": 0.4}], "agreement": {"margin": 0.03, "all methods but RPBE": {"on_each_member's_sign": {"agree": 2, "disagree": 0}, "on_each_pair's_order": {"agree": 1, "disagree": 0}}, "all methods": {"on_each_member's_sign": {"agree": 2, "disagree": 0}, "on_each_pair's_order": {"agree": 0, "disagree": 1}}, "HSE06-D3(BJ) against r²SCAN+rVV10": {"on_each_member's_sign": {"agree": 2, "disagree": 0}, "on_each_pair's_order": {"agree": 1, "disagree": 0}, "mean_difference": -0.16, "mean_absolute_difference_as_percent_of_the_mean_size": 14.8, "mean_absolute_difference_in_changes_between_members_as_percent_of_their_mean_size": 10.0}, "rev-vdW-DF2 against r²SCAN+rVV10": {"on_each_member's_sign": {"agree": 2, "disagree": 0}, "on_each_pair's_order": {"agree": 1, "disagree": 0}, "mean_difference": -0.17, "mean_absolute_difference_as_percent_of_the_mean_size": 15.7, "mean_absolute_difference_in_changes_between_members_as_percent_of_their_mean_size": 0.0}, "RPBE against r²SCAN+rVV10": {"on_each_member's_sign": {"agree": 2, "disagree": 0}, "on_each_pair's_order": {"agree": 0, "disagree": 1}, "mean_difference": -0.14, "mean_absolute_difference_as_percent_of_the_mean_size": 68.5, "mean_absolute_difference_in_changes_between_members_as_percent_of_their_mean_size": 370.0}}}, {"quantity": "the adsorption energy, in eV", "methods_and_checks": ["Plane-wave PAW DFT on slabs in VASP 6.6.1, with no zero-point terms. A learned potential proposed the structures, r²SCAN+rVV10 converged them, and any other method is a single point on those. This sort of step missed our check against measurements. Against 4 measured apparent activation energies, of silanes with silica's OH and of water with Al–CH₃, with zero-point terms added, r²SCAN+rVV10 was off by 0.27 eV on average (31% of their mean size), and too low in 2. On the same structures the error was 0.26 eV (30%) in HSE06-D3(BJ), 0.28 eV (33%) in rev-vdW-DF2, 0.48 eV (56%) in RPBE. Of 5 differences over 0.3 eV between those cases, r²SCAN+rVV10 had the right sign in 3, and was off by 0.45 eV (55%) on average. One reference was measured in supercritical CO₂, and one is our slope through two measured rates. No barrier of a metal precursor, or on a nitride, was checked. As a rough test of energies, one molecule's ligand exchanges in r²SCAN+rVV10 released this share of a whole cycle's measured heat, which includes the film's condensation: 72% for Al₂O₃. These checks, and any counts of repeated searches, are from calculations in our DFT code, another code. On our DFT code's structures for 81 cases, VASP's barriers and energies differed from that code's by a mean 0.016 eV in r²SCAN+rVV10 (1.4% of their mean size), by 0.009 eV or less in HSE06-D3(BJ) and RPBE (under 1%), and by 0.031 eV in rev-vdW-DF2 (3%). In the 38 quickest of 64 cases that were repeated whole, r²SCAN+rVV10's values differed by a median 0.013 eV (1%). But three of those searches ended with another path or site, and had values up to fourfold, or 1.5 eV, apart. RPBE has no dispersion term, so can put a state that dispersion binds, as it does a large adsorbed molecule, far too high. The methods' agreement is therefore also counted without it."], "members": [{"member": "Zr(MeCp)₂Me(OMe)", "note": "Its own record lists a doubt. In its adsorbed state a bond of the surface's own has already changed.", "r²SCAN+rVV10": -1.8, "HSE06-D3(BJ)": -2.05, "rev-vdW-DF2": -1.44, "RPBE": 1.02}, {"member": "Zr(OMe)₄ monomer", "note": "In its adsorbed state a bond of the surface's own has already changed.", "r²SCAN+rVV10": -4.09, "HSE06-D3(BJ)": -4.22, "rev-vdW-DF2": -3.58, "RPBE": -1.26}], "agreement": {"margin": 0.03, "all methods but RPBE": {"on_each_member's_sign": {"agree": 2, "disagree": 0}, "on_each_pair's_order": {"agree": 1, "disagree": 0}}, "all methods": {"on_each_member's_sign": {"agree": 1, "disagree": 1}, "on_each_pair's_order": {"agree": 1, "disagree": 0}}, "HSE06-D3(BJ) against r²SCAN+rVV10": {"on_each_member's_sign": {"agree": 2, "disagree": 0}, "on_each_pair's_order": {"agree": 1, "disagree": 0}, "mean_difference": -0.19, "mean_absolute_difference_as_percent_of_the_mean_size": 6.5, "mean_absolute_difference_in_changes_between_members_as_percent_of_their_mean_size": 5.2}, "rev-vdW-DF2 against r²SCAN+rVV10": {"on_each_member's_sign": {"agree": 2, "disagree": 0}, "on_each_pair's_order": {"agree": 1, "disagree": 0}, "mean_difference": 0.435, "mean_absolute_difference_as_percent_of_the_mean_size": 14.8, "mean_absolute_difference_in_changes_between_members_as_percent_of_their_mean_size": 6.6}, "RPBE against r²SCAN+rVV10": {"on_each_member's_sign": {"agree": 1, "disagree": 1}, "on_each_pair's_order": {"agree": 1, "disagree": 0}, "mean_difference": 2.83, "mean_absolute_difference_as_percent_of_the_mean_size": 95.9, "mean_absolute_difference_in_changes_between_members_as_percent_of_their_mean_size": 0.4}}}, {"quantity": "the reaction energy, in eV", "methods_and_checks": ["Plane-wave PAW DFT on slabs in VASP 6.6.1, with no zero-point terms. A learned potential proposed the structures, r²SCAN+rVV10 converged them, and any other method is a single point on those. This sort of step missed our check against measurements. Against 4 measured apparent activation energies, of silanes with silica's OH and of water with Al–CH₃, with zero-point terms added, r²SCAN+rVV10 was off by 0.27 eV on average (31% of their mean size), and too low in 2. On the same structures the error was 0.26 eV (30%) in HSE06-D3(BJ), 0.28 eV (33%) in rev-vdW-DF2, 0.48 eV (56%) in RPBE. Of 5 differences over 0.3 eV between those cases, r²SCAN+rVV10 had the right sign in 3, and was off by 0.45 eV (55%) on average. One reference was measured in supercritical CO₂, and one is our slope through two measured rates. No barrier of a metal precursor, or on a nitride, was checked. As a rough test of energies, one molecule's ligand exchanges in r²SCAN+rVV10 released this share of a whole cycle's measured heat, which includes the film's condensation: 72% for Al₂O₃. These checks, and any counts of repeated searches, are from calculations in our DFT code, another code. On our DFT code's structures for 81 cases, VASP's barriers and energies differed from that code's by a mean 0.016 eV in r²SCAN+rVV10 (1.4% of their mean size), by 0.009 eV or less in HSE06-D3(BJ) and RPBE (under 1%), and by 0.031 eV in rev-vdW-DF2 (3%). In the 38 quickest of 64 cases that were repeated whole, r²SCAN+rVV10's values differed by a median 0.013 eV (1%). But three of those searches ended with another path or site, and had values up to fourfold, or 1.5 eV, apart. RPBE has no dispersion term, so can put a state that dispersion binds, as it does a large adsorbed molecule, far too high. The methods' agreement is therefore also counted without it."], "members": [{"member": "Zr(MeCp)₂Me(OMe)", "note": "Its own record lists a doubt.", "r²SCAN+rVV10": -0.93, "HSE06-D3(BJ)": -1.34, "rev-vdW-DF2": -0.73, "RPBE": 0.61}, {"member": "Zr(OMe)₄ monomer", "r²SCAN+rVV10": -2.81, "HSE06-D3(BJ)": -3.07, "rev-vdW-DF2": -2.47, "RPBE": -1.09}], "agreement": {"margin": 0.03, "all methods but RPBE": {"on_each_member's_sign": {"agree": 2, "disagree": 0}, "on_each_pair's_order": {"agree": 1, "disagree": 0}}, "all methods": {"on_each_member's_sign": {"agree": 1, "disagree": 1}, "on_each_pair's_order": {"agree": 1, "disagree": 0}}, "HSE06-D3(BJ) against r²SCAN+rVV10": {"on_each_member's_sign": {"agree": 2, "disagree": 0}, "on_each_pair's_order": {"agree": 1, "disagree": 0}, "mean_difference": -0.335, "mean_absolute_difference_as_percent_of_the_mean_size": 17.9, "mean_absolute_difference_in_changes_between_members_as_percent_of_their_mean_size": 8.0}, "rev-vdW-DF2 against r²SCAN+rVV10": {"on_each_member's_sign": {"agree": 2, "disagree": 0}, "on_each_pair's_order": {"agree": 1, "disagree": 0}, "mean_difference": 0.27, "mean_absolute_difference_as_percent_of_the_mean_size": 14.4, "mean_absolute_difference_in_changes_between_members_as_percent_of_their_mean_size": 7.4}, "RPBE against r²SCAN+rVV10": {"on_each_member's_sign": {"agree": 1, "disagree": 1}, "on_each_pair's_order": {"agree": 1, "disagree": 0}, "mean_difference": 1.63, "mean_absolute_difference_as_percent_of_the_mean_size": 87.2, "mean_absolute_difference_in_changes_between_members_as_percent_of_their_mean_size": 9.6}}}]}